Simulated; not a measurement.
{"formula": "FeNiRh2Pt", "space_group": "P2_1/m", "property": "magnetic ground state among collinear orders", "method": {"name": "r²SCAN", "program": "dft", "known_error": "On metals of V to Ni other than oxides and halides in our tests, it told rightly whether a magnet has a net moment or is an antiferromagnet in 82 of 96, made strong magnets' net moments 14% too large on average, and gave moments to 13 of 22 that have no magnetic order. Its competing phases and elements may have used any of our builds. Put on one zero, their energies agreed within 0.13 meV per atom in nine of ten, but about one magnetic run in fifty ended in another state."}, "notes": ["The moments are spins alone, and a site's is that within a sphere whose radius is about 0.4 of its atom's shortest bond.", "A label such as Rh1 counts that element's sites, in the structure's order.", "The values with spin–orbit coupling rest on a further run, with no atom moved and the spins started along c. All the others leave it out.", "r²SCAN puts the magnetic metals Cr, Fe and Co too low in energy beside many of their compounds, so one that has been made can seem unstable, most of all where that element is among its competing phases.", "Plain r²SCAN's moments in the antiferromagnetic metals that we tested were about right where the measured ones are large, but 1 to 2 μB too high where those are about 2 μB or less. Plain r²SCAN also gives moments, small or large, to many metals that have no magnetic order."], "caution": "Some of these results are doubtful; see the notes after them.", "values": {"magnetic_order": "antiferromagnetic", "kind_of_order_is_decided_in_this_method": true, "net_moment_μB_per_formula_unit": 0.0, "site_moments_μB": {"Fe": [3.29, -3.29], "Ni": [0.91, -0.91], "Rh1": [0.2, -0.2], "Rh2": [0.67, -0.67], "Pt": [0.15, -0.15]}, "with_spin_orbit": {"sizes_of_spin_moments_μB": {"Fe": 3.28, "Ni": 0.89, "Rh": {"from": 0.2, "to": 0.65}}}, "without_it_on_the_same_k_points": {"sizes_of_spin_moments_μB": {"Fe": 3.29, "Ni": 0.91, "Rh": {"from": 0.2, "to": 0.66}}}, "list_of_orders": [{"order": "the ground state's order (spins opposed in none of the Fe–Fe pairs at 2.72 Å, all at 4.53 Å, all at 5.90 Å and none at 5.92 Å)", "energy_meV_per_magnetic_atom": -21}, {"order": "parallel spins", "energy_meV_per_magnetic_atom": 0}, {"order": "spins opposed in none of the Fe–Fe pairs at 2.72 Å, none at 4.53 Å, none at 5.90 Å and all at 5.92 Å", "energy_meV_per_magnetic_atom": 13.1}, {"order": "spins opposed in none of the Fe–Fe pairs at 2.72 Å, all at 4.53 Å, all at 5.90 Å and all at 5.92 Å", "energy_meV_per_magnetic_atom": 17.9}, {"order": "spins opposed in all of the Fe–Fe pairs at 2.72 Å, all at 4.53 Å, none at 5.90 Å and none at 5.92 Å", "energy_meV_per_magnetic_atom": 65}]}, "structure": {"cell": {"a": 5.872, "b": 3.79, "c": 5.983, "beta": 89.39}, "sites": [["Fe", "2e", 0.1574, 0.25, 0.0546], ["Ni", "2e", 0.9477, 0.25, 0.6582], ["Rh", "2e", 0.5552, 0.25, 0.8514], ["Rh", "2e", 0.7729, 0.25, 0.2348], ["Pt", "2e", 0.3347, 0.25, 0.452]], "relaxed_in": "r²SCAN", "starting_structure": "a calculated one from the Alexandria database"}, "ground_state": {"method": "r²SCAN", "program": "dft", "energy_above_hull_meV_per_atom": 66}, "notes_on_the_results": {"notes": ["By their coarse meshes of k-points, the list's energies can be several meV off.", "Spins are parallel out to 3.80 Å, and opposed in all of the Fe–Fe pairs at 4.49 Å and in none of the Ni–Ni pairs at 4.55 Å.", "This is the lowest state found from 14 collinear starts. The list's distances and energies, per Fe or Ni atom, are from rougher runs with fewer k-points, on the structure relaxed from parallel spins. With the two compared states relaxed and with the full k-points, this state lies 25 meV per Fe or Ni atom below parallel spins. The list leaves out further states, from +69 up."]}}